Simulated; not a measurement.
{"formula": "Sr2BeZrS5", "space_group": "Cmc2_1", "property": "Bader charges", "method": {"name": "r²SCAN, with Bader's analysis of the density", "program": "our DFT code", "known_error": "In our tests on over 100 crystals, our DFT code's and VASP's mean charges of an element differed by 0.01 e in the median, and by about 0.3 e at most, in perchlorates, where our DFT code's match a calculation with all the electrons."}, "notes": ["Sites are numbered by element in the order of the structure's list, and are given only where an element's atoms differ by 0.05 e or more.", "A Bader charge is not an oxidation state: in a salt it's usually smaller, and in an alloy it also counts how the atoms share the space.", "Our own script averages the atoms' charges, and gives any maximum of the density on a bond between two like atoms of a non-metal or metalloid to those atoms.", "The remaining notes are on the crystal's structure and ground state.", "The gap in r²SCAN is typically 20 to 30% too narrow, by our tests."], "structure": {"cell": {"a": 3.84, "b": 16.953, "c": 12.292}, "sites": [["Sr", "4a", 0, 0.1132, 0], ["Sr", "4a", 0, 0.1197, 0.3543], ["Be", "4a", 0, 0.4376, 0.2608], ["Zr", "4a", 0, 0.1982, 0.6607], ["S", "4a", 0, 0.0473, 0.6699], ["S", "4a", 0, 0.2979, 0.02], ["S", "4a", 0, 0.311, 0.3059], ["S", "4a", 0, 0.3458, 0.6754], ["S", "4a", 0, 0.4967, 0.405]], "relaxed_in": "r²SCAN", "starting_structure": "a calculated one from the Alexandria database"}, "values": {"mean_charges_e": {"Sr": 1.55, "Be": 1.67, "Zr": 2.22, "S": -1.4}, "charges_of_unlike_sites_e": {"S1": -1.46, "S2": -1.28, "S3": -1.39, "S4": -1.34, "S5": -1.53}, "mean_basin_volumes_Å3": {"Sr": 18.3, "Be": 2.2, "Zr": 12.5, "S": 29.8}}, "ground_state": {"method": "r²SCAN", "program": "our DFT code", "energy_above_hull_meV_per_atom": 40, "magnetic_order": "none"}, "run_times": {"this_property": ["Our DFT code, r²SCAN single point with Bader charges (18 atoms, 120 k-points): 78 s on 4 vCPUs (Intel Xeon)."]}}